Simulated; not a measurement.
{"material": "amorphous Ta₇₀Si₁₂Zr₁₂Ti₆ oxide", "family": "optical oxide films and glasses", "design": {"base": "Ta", "second": "Si", "second_percent": 12, "third": "Ti", "third_percent": 6, "fourth": "Zr", "fourth_percent": 12}, "nominal_atomic_percent": {"O": 70.15, "Si": 3.58, "Ta": 20.9, "Ti": 1.79, "Zr": 3.58}, "method": "One cell of this glass, which learned potentials quenched from the melt and DFT then relaxed. One cell's values scatter about the glass's. Springs kept the hot anions from pairing. So fast a quench leaves more disorder than a real glass has, and the composition may really crystallise or unmix. VASP then calculated the cells in r²SCAN+rVV10 at one k-point, without spin. A cell counts as relaxed if no force is over 0.15 eV/Å. A learned potential proposes how the ions follow a strain or a field, and directions in which it slides are pinned. That can leave one cell's modulus a fifth too high. The moduli are Voigt's averages, an upper bound. Neighbours are counted within 1.32 times the cation's usual distance to its three nearest anions, and their means are over the cations. The mean bond length averages each kind of bond's median. The formation energy is from the elements' crystals and molecules, whose runs had their own cutoff and k-meshes, with no correction. The electrons' responses are plain r²SCAN's. The spectrum is of independent electrons on a finer mesh, with the empty bands raised by HSE06's shift. Tauc's line is fitted where α is 30,000 to 200,000 per cm, and no gap is given where it ends well below the cells' lowest transitions. The index is at 633 nm, from ε∞ in a finite field, with that spectrum's dispersion.", "check_against_measurements": {"summary": "Against measurements on dense films and bulk glasses of oxides and oxynitrides, this method's mean error, and its root-mean-square error in a change, were: density 1% low and 5% (45 cases); Young's modulus 18% low and 21% (29 cases); index 1% high and 3% (34 cases); dielectric constant κ 3% low and 37% (76 cases); Tauc gap 13% low and 23% (31 cases, and 1 with no value). Over amorphous materials of all sorts, they were 1% high and 2% for 50 bond lengths, and 1% high and 13% for 53 coordination numbers. No formation energy or thermal conductivity was compared.", "properties": {"density": {"bar": "met", "least_change_taken_as_resolved": "12%"}, "Young's modulus": {"bar": "missed, with an error in a change of 21% (23% among films), against a bar of 11% and 64% for predicting no change", "least_change_taken_as_resolved": "26%"}, "refractive index": {"bar": "missed, with an error in a change of 4.1% among films, against a bar of 3.5% and 19% for predicting no change", "least_change_taken_as_resolved": "7%"}, "dielectric constant κ": {"bar": "missed, with an error in a change of 37% (45% among films), against a bar of 15% and 90% for predicting no change", "least_change_taken_as_resolved": "57%"}, "Tauc gap": {"bar": "missed, with an error in a change of 23%, against a bar of 9% and 39% for predicting no change", "least_change_taken_as_resolved": "26%"}, "mean bond length": {"bar": "missed, with an error in a change of 2.7% among films, against a bar of 2% and 22% for predicting no change", "least_change_taken_as_resolved": "4%"}, "mean coordination number": {"bar": "missed, with an error in a change of 13% (15% among films), against a bar of 10% and 69% for predicting no change", "least_change_taken_as_resolved": "17%"}}}, "atoms_in_the_cell": {"O": 71, "Si": 3, "Ta": 22, "Ti": 2, "Zr": 3}, "density_g_per_cm3": 6.383, "youngs_modulus_gpa": 79.348, "mean_coordination": 5.4, "mean_bond_length_angstrom": 1.934, "formation_energy_ev_per_atom": -3.074, "static_dielectric_constant": 15.25, "refractive_index": 2.015, "tauc_gap_ev": 4.698, "bulk_modulus_gpa": 60.498, "shear_modulus_gpa": 30.961, "electronic_dielectric_constant": 3.906, "hse06_gap_between_levels_at_gamma_ev": 4.552, "failures": [], "structure_from_the_learned_potential": {"cubic_cell_side_angstrom": 11.382, "positions_angstrom": {"O": [[10.822, 6.702, 4.82], [4.254, 3.751, 4.513], [8.638, 9.675, 2.26], [5.053, 8.768, 5.647], [6.466, 11.32, 1.894], [0.045, 3.772, 8.022], [7.593, 1.665, 5.322], [7.016, 1.72, 11.369], [1.818, 5.396, 3.82], [2.419, 7.898, 5.036], [4.512, 1.728, 6.566], [0.61, 0.259, 1.991], [9.534, 0.694, 0.852], [8.466, 3.585, 9.817], [6.426, 4.518, 0.162], [10.367, 10.635, 4.224], [4.815, 9.062, 0.899], [3.91, 1.01, 1.694], [4.017, 6.874, 10.37], [9.2, 8.145, 9.35], [4.595, 3.153, 10.117], [6.129, 3.664, 6.507], [1.783, 5.103, 6.291], [5.842, 9.964, 8.425], [7.59, 10.295, 5.057], [6.48, 7.448, 9.221], [7.684, 5.445, 3.04], [2.969, 2.304, 8.349], [8.915, 5.363, 8.066], [4.158, 7.902, 7.828], [10.99, 9.384, 1.258], [6.147, 4.786, 8.708], [0.781, 5.332, 1.413], [2.363, 7.325, 0.93], [7.781, 8.758, 7.133], [3.352, 4.422, 1.087], [4.821, 0.692, 4.042], [2.053, 4.34, 9.809], [3.495, 10.561, 7.28], [3.885, 6.821, 3.029], [1.971, 2.712, 6.19], [10.517, 1.605, 9.567], [3.242, 9.886, 3.223], [8.761, 10.795, 8.879], [11.078, 9.663, 8.193], [10.246, 4.725, 3.251], [3.563, 9.542, 9.653], [9.814, 0.581, 6.674], [8.601, 3.385, 1.532], [10.963, 6.033, 9.589], [9.379, 5.622, 0.543], [6.371, 2.118, 8.723], [3.789, 4.786, 7.897], [0.535, 7.33, 7.327], [2.143, 0.298, 5.013], [2.161, 9.941, 0.554], [2.047, 2.458, 3.392], [8.276, 7.515, 4.583], [10.874, 3.587, 10.914], [6.496, 6.571, 6.466], [8.507, 4.678, 5.599], [6.293, 2.243, 2.736], [7.043, 7.251, 0.983], [5.974, 8.633, 3.385], [0.688, 8.486, 10.406], [0.975, 0.536, 7.668], [8.911, 0.942, 3.221], [1.775, 1.969, 11.205], [0.132, 11.066, 10.618], [11.172, 2.567, 1.68], [7.256, 9.614, 10.921]], "Si": [[0.626, 9.758, 0.075], [5.298, 0.892, 2.488], [4.308, 9.519, 8.209]], "Ta": [[4.126, 8.476, 3.975], [10.154, 4.397, 9.269], [8.837, 0.264, 5.074], [2.554, 5.848, 1.995], [10.612, 4.324, 1.428], [7.949, 1.68, 1.61], [11.322, 1.569, 11.375], [10.978, 7.918, 8.978], [10.151, 10.759, 2.352], [7.316, 5.093, 7.112], [10.51, 0.083, 8.385], [7.609, 5.539, 1.156], [3.407, 8.622, 11.295], [7.557, 9.316, 9.126], [4.967, 6.532, 8.844], [1.981, 3.913, 7.929], [6.964, 8.52, 5.53], [1.105, 6.764, 5.646], [2.554, 0.742, 6.737], [2.441, 3.73, 4.613], [9.103, 5.82, 4.296], [4.921, 3.01, 8.039]], "Ti": [[6.792, 3.147, 10.276], [3.013, 3.345, 10.979]], "Zr": [[2.38, 0.388, 2.933], [5.741, 2.279, 4.937], [6.836, 9.223, 1.507]]}}, "structure_relaxed_by_dft": {"cubic_cell_side_angstrom": 11.316, "positions_angstrom": {"O": [[10.741, 6.695, 4.806], [4.218, 3.776, 4.459], [8.595, 9.601, 2.245], [5.025, 8.726, 5.647], [6.461, 11.268, 1.896], [0.034, 3.718, 7.928], [7.565, 1.728, 5.268], [6.93, 1.675, 11.287], [1.801, 5.424, 3.795], [2.409, 7.899, 4.998], [4.486, 1.698, 6.479], [0.572, 0.295, 1.896], [9.46, 0.671, 0.827], [8.408, 3.555, 9.802], [6.318, 4.479, 0.158], [10.328, 10.604, 4.226], [4.769, 9.047, 0.949], [3.895, 1.015, 1.624], [3.98, 6.843, 10.37], [9.175, 8.069, 9.333], [4.555, 3.115, 10.036], [6.069, 3.67, 6.448], [1.776, 5.062, 6.234], [5.835, 9.855, 8.299], [7.537, 10.289, 5.067], [6.449, 7.347, 9.129], [7.562, 5.349, 3.088], [2.944, 2.26, 8.271], [8.866, 5.337, 8.056], [4.091, 7.803, 7.801], [10.955, 9.304, 1.278], [6.111, 4.712, 8.675], [0.815, 5.283, 1.389], [2.322, 7.371, 1.011], [7.836, 8.666, 7.076], [3.392, 4.421, 1.077], [4.767, 0.701, 3.995], [2.041, 4.299, 9.753], [3.463, 10.463, 7.193], [3.93, 6.77, 3.039], [1.958, 2.691, 6.125], [10.458, 1.649, 9.524], [3.22, 9.84, 3.174], [8.723, 10.713, 8.848], [11.022, 9.586, 8.162], [10.206, 4.699, 3.28], [3.582, 9.51, 9.593], [9.76, 0.628, 6.681], [8.51, 3.387, 1.515], [10.924, 5.952, 9.567], [9.291, 5.629, 0.589], [6.339, 2.066, 8.647], [3.776, 4.754, 7.858], [0.576, 7.243, 7.309], [2.102, 0.302, 4.932], [2.155, 9.976, 0.549], [2.034, 2.458, 3.308], [8.249, 7.513, 4.493], [10.831, 3.574, 10.891], [6.462, 6.544, 6.366], [8.487, 4.634, 5.611], [6.234, 2.263, 2.7], [6.944, 7.165, 1.039], [5.969, 8.618, 3.398], [0.76, 8.425, 10.359], [0.977, 0.53, 7.623], [8.863, 0.94, 3.191], [1.78, 1.942, 11.175], [0.093, 10.997, 10.531], [11.05, 2.563, 1.722], [7.185, 9.506, 10.841]], "Si": [[0.624, 9.71, 0.074], [5.266, 0.897, 2.452], [4.288, 9.431, 8.126]], "Ta": [[4.11, 8.443, 3.961], [10.102, 4.325, 9.219], [8.8, 0.309, 5.076], [2.572, 5.841, 1.985], [10.537, 4.34, 1.44], [7.895, 1.646, 1.582], [11.257, 1.571, 0.04], [10.959, 7.841, 8.94], [10.093, 10.696, 2.354], [7.272, 5.086, 7.085], [10.477, 0.085, 8.378], [7.514, 5.445, 1.194], [3.377, 8.615, 11.243], [7.541, 9.214, 9.041], [4.897, 6.443, 8.829], [1.956, 3.879, 7.865], [6.943, 8.481, 5.485], [1.105, 6.737, 5.587], [2.549, 0.725, 6.658], [2.404, 3.723, 4.558], [9.023, 5.783, 4.282], [4.891, 2.965, 7.971]], "Ti": [[6.724, 3.113, 10.216], [2.999, 3.325, 10.939]], "Zr": [[2.364, 0.397, 2.855], [5.711, 2.31, 4.866], [6.801, 9.149, 1.487]]}}, "run_times": ["melt and quench on the learned potential PET-MAD-S 1.6 (with VASP's single points, to correct its pressure), 6 runs (97 to 104 atoms): 3,702 to 4,556 s each on 4 vCPUs (Intel Xeon).", "r²SCAN+rVV10 relaxation in VASP, 6 runs (97 to 104 atoms): 360 to 1,018 s each on 16 vCPUs (AMD EPYC, Intel Xeon).", "r²SCAN response to a field in VASP, 4 runs (97 to 104 atoms): 1,756 to 3,947 s each on 16 vCPUs (AMD EPYC, Intel Xeon).", "r²SCAN+rVV10 force constants in VASP, 4 runs (97 to 104 atoms): 629 to 714 s each on 16 vCPUs (AMD EPYC, Intel Xeon).", "r²SCAN+rVV10 elastic constants in VASP, 6 runs (97 to 104 atoms): 946 to 1,666 s each on 16 vCPUs (AMD EPYC, Intel Xeon).", "HSE06 levels in VASP, 4 runs (97 to 104 atoms): 217 to 333 s each on 16 vCPUs (AMD EPYC, Intel Xeon).", "r²SCAN optical spectrum in VASP, 4 runs (97 to 104 atoms): 917 to 960 s each on 16 vCPUs (AMD EPYC, Intel Xeon).", "r²SCAN response to a field in VASP (again, by damped steps, as the Born charges had missed their sum rule), 2 runs (101 to 104 atoms): 3,770 to 6,180 s each on 16 vCPUs (AMD EPYC)."]}